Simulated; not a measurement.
{"material": "amorphous SiO₂/largely crystalline HfO₂ with an oxide layer of 75% B and 25% Ga", "family": "dipole layers between amorphous silica and largely crystalline hafnia", "design": {"dopant": "B", "codopant": "Ga", "share": 25}, "added_cations_1e14_per_cm2": {"B": 5.44, "Ga": 1.81}, "method": "Learned potentials made this structure. NEP89 quenched the two films, and PET-MAD relaxed them, and then, with every mass set to 25 u, melted the middle of the stack at 5000 K, held it at 3200 K for 4.5 ps, cooled it to 1400 K in 9 ps and then to 100 K, and relaxed it. r²SCAN at 500 eV (PAW, Γ point, dipole correction) then relaxed it for up to 12 steps, towards 0.12 eV/Å. Atoms tagged 0 stayed where the potentials put them, and those tagged 2 moved as one body. The undoped stacks' and crystalline oxides' values were calculated beforehand in the DFT code, with the same PAW files. A threshold shift is the vacuum step of a blank, which is the same stack with a layer of HfO₂, less this stack's.", "check_against_measurements": "This method missed its check: for six elements, differences between mean shifts were 0.32 V off, where 0.25 was allowed and predicting no change gives 0.44. That supports a large change's direction, and not its size. The other quantities are unchecked. No measured shift was compared for B. No measured shift was compared for Ga.", "limits": "There is no silicon channel, gate metal or fixed charge, and the layer was put at the interface by hand. The potentials have no explicit long-range electrostatics. PET-MAD's energies favour large dipoles more than r²SCAN's do, so it probably exaggerates differences between layers. The slab's free faces can set its gap. The melt's height is fixed by an assumed volume for each oxide, which the added thickness mostly repeats.", "note": "This is one small glass. Its step scatters from glass to glass by 0.6 to 1.2 V, depending on the layer, so only the mean of many is a prediction. A state's shares are as the DFT code divides it among the atoms, and another division would give other shares.", "zero_of_the_shifts": "The blank only adds HfO₂ to HfO₂, which should shift nothing, yet its vacuum step lies 0.26 ± 0.05 V from that of the stack with no layer, for an unknown cause. So the zero of these shifts is unsure by about that much, and those from the blank were mostly more negative than the measured ones.", "threshold_shift_of_all_cells_V": {"mean": 0.026, "standard_error": 0.08, "cells": 128, "mean_from_the_stack_with_no_layer": 0.29}, "r2SCAN": {"vacuum_step_hafnia_less_silica_eV": -0.495, "slab_gap_eV": 3.991, "highest_filled_state_shares": {"Si": 0.0, "O": 0.95, "Hf": 0.05, "Ga": 0.0, "B": 0.0}, "lowest_empty_state_shares": {"Si": 0.0, "O": 0.37, "Hf": 0.63, "Ga": 0.0, "B": 0.0}, "threshold_shift_V": -0.467, "largest_force_left_eV_per_angstrom": 2.181, "dopants": {"B": {"effective_coordination_number": 3.1, "oxygen_bond_angstrom": 1.39, "share_of_its_oxygens_on_Si": 0.12, "share_of_its_oxygens_on_Hf": 0.76}, "Ga": {"effective_coordination_number": 3.89, "oxygen_bond_angstrom": 1.814, "share_of_its_oxygens_on_Si": 0.62, "share_of_its_oxygens_on_Hf": 0.38}}, "Si_O_Si_bridges": 43, "oxygens_on_one_Si": 9, "O_O_bonds": 0}, "structure_from_the_learned_potentials": {"cell_angstrom": [10.5, 10.5, 29.0], "elements": "Si O Si O O Si Si O Si O O O O Si O Si O O O O Si O Si O O Si Si Si O O O O Si O O Si O O O Si O O O Si O Si O O O O O O O Si Si O O O O O O O Si Si Si O Si O O Si O O Hf Hf Hf Hf Hf O O O Hf Hf O Hf Hf O O O O O O Hf O O O O O O Hf Hf O Hf O O O O O O Hf O O O Hf O Hf O Hf Hf O O O O O Hf O Hf O O O O O Hf Hf O Hf Hf O O O O O O O O O Ga B O Ga O O O B O O O O B B O B O O B", "tags": "11110010100100000000010111100001010100101010001010110011000111111111001122212222211122112112121211111212111212122212112122121212122112212111212211111111111111111111", "positions_angstrom": [[7.053, 4.77, 9.323], [8.838, 5.45, 15.544], [10.267, 0.633, 12.066], [0.465, 10.003, 13.028], [0.617, 8.298, 5.981], [5.634, 7.336, 8.662], [3.425, 2.756, 13.435], [6.863, 6.361, 9.111], [0.228, 8.511, 13.627], [8.092, 10.269, 8.057], [0.619, 5.64, 6.117], [4.795, 7.89, 9.871], [3.835, 1.949, 5.491], [0.667, 4.243, 6.947], [4.625, 6.351, 7.836], [8.202, 0.136, 6.463], [4.425, 3.103, 7.732], [7.179, 9.641, 5.651], [0.771, 4.534, 8.545], [8.822, 2.155, 8.692], [4.677, 1.736, 8.571], [5.706, 4.124, 10.024], [8.435, 2.931, 7.325], [4.337, 10.048, 11.149], [7.099, 2.9, 17.35], [1.889, 7.431, 11.398], [3.338, 0.784, 11.095], [1.352, 7.004, 6.577], [7.817, 1.752, 6.34], [5.42, 7.312, 5.489], [9.778, 3.491, 6.625], [10.206, 10.485, 10.541], [3.579, 0.453, 6.134], [6.397, 2.26, 11.861], [2.006, 3.444, 6.514], [4.613, 8.454, 11.352], [9.753, 10.49, 5.983], [1.272, 7.04, 8.21], [3.321, 7.767, 12.032], [5.799, 8.831, 6.056], [5.861, 8.129, 12.245], [2.869, 7.014, 6.028], [0.633, 1.963, 11.984], [7.788, 0.97, 9.106], [6.238, 1.427, 8.895], [0.658, 9.84, 6.479], [8.173, 4.558, 10.459], [2.009, 0.063, 5.924], [9.91, 6.378, 10.057], [0.725, 9.852, 8.088], [7.618, 0.373, 10.602], [6.58, 0.049, 13.255], [3.978, 0.544, 7.712], [3.627, 3.347, 6.337], [9.171, 5.556, 11.287], [1.496, 8.597, 10.342], [5.976, 8.555, 7.649], [4.214, 4.76, 5.738], [7.401, 4.099, 7.848], [2.162, 0.556, 10.032], [9.129, 8.295, 13.55], [4.2, 2.008, 10.206], [5.237, 3.125, 11.187], [0.824, 5.967, 9.343], [7.31, 0.902, 12.129], [4.453, 2.537, 14.633], [0.981, 9.968, 9.691], [10.295, 4.759, 12.055], [4.566, 9.791, 5.573], [4.319, 6.324, 6.233], [8.831, 1.128, 12.646], [1.927, 6.05, 10.537], [6.959, 4.456, 21.979], [9.546, 2.703, 23.077], [4.296, 9.705, 23.07], [0.803, 3.104, 16.096], [9.548, 9.702, 23.075], [8.399, 0.956, 23.503], [5.55, 6.204, 21.494], [2.828, 6.205, 21.69], [1.712, 4.456, 21.981], [6.024, 6.138, 19.277], [4.197, 5.752, 18.723], [0.424, 2.714, 19.305], [9.545, 6.201, 23.077], [5.59, 4.458, 23.454], [0.772, 8.26, 15.129], [9.989, 3.106, 17.525], [0.339, 7.958, 23.443], [5.846, 7.045, 17.182], [4.485, 3.009, 17.541], [1.712, 7.956, 21.974], [4.924, 5.275, 15.954], [8.398, 4.456, 23.505], [6.882, 1.098, 19.869], [0.339, 4.451, 23.451], [9.411, 4.149, 19.716], [2.938, 9.532, 16.522], [1.368, 8.044, 17.002], [2.533, 0.268, 18.163], [1.457, 0.862, 19.854], [6.961, 7.951, 21.975], [0.444, 6.581, 17.928], [2.825, 2.708, 21.693], [1.691, 8.926, 18.926], [1.927, 2.222, 17.802], [0.584, 1.138, 15.615], [0.301, 2.698, 21.495], [7.875, 2.782, 19.067], [8.08, 6.202, 21.683], [4.291, 10.461, 18.822], [5.546, 2.714, 21.494], [6.962, 0.956, 21.976], [2.825, 9.706, 21.682], [10.333, 9.866, 19.478], [5.588, 0.957, 23.442], [5.685, 3.382, 15.982], [6.08, 9.915, 19.261], [8.399, 7.948, 23.503], [1.756, 4.216, 19.768], [8.074, 2.707, 21.689], [3.149, 7.959, 23.5], [9.417, 1.202, 19.351], [4.296, 2.707, 23.08], [6.523, 8.007, 19.859], [1.71, 0.955, 21.976], [6.759, 4.368, 19.868], [3.149, 0.954, 23.501], [8.734, 8.473, 16.66], [0.298, 9.707, 21.49], [5.59, 7.956, 23.446], [7.759, 6.821, 16.402], [3.09, 4.193, 18.158], [3.148, 4.459, 23.511], [4.297, 6.206, 23.079], [9.716, 6.177, 19.397], [5.548, 9.701, 21.487], [7.097, 9.934, 17.553], [4.887, 9.063, 15.184], [7.984, 6.152, 18.321], [0.304, 6.201, 21.496], [0.381, 10.043, 17.342], [0.339, 0.951, 23.449], [8.072, 9.703, 21.693], [2.009, 4.604, 16.609], [0.344, 3.391, 13.025], [3.898, 8.703, 15.974], [4.171, 3.686, 12.249], [6.093, 8.913, 13.849], [7.379, 3.731, 14.805], [8.912, 0.278, 16.237], [8.264, 6.404, 12.366], [8.216, 9.739, 16.824], [9.833, 3.539, 14.62], [3.608, 7.343, 16.36], [1.987, 3.333, 13.966], [9.45, 8.151, 19.72], [10.279, 0.345, 16.316], [8.213, 7.305, 13.387], [3.187, 1.37, 12.564], [4.748, 6.467, 16.536], [7.186, 7.399, 14.366], [0.866, 7.399, 12.634], [8.615, 4.211, 14.972]]}, "structure_after_r2SCAN": {"cell_angstrom": [10.5, 10.5, 29.0], "elements": "Si O Si O O Si Si O Si O O O O Si O Si O O O O Si O Si O O Si Si Si O O O O Si O O Si O O O Si O O O Si O Si O O O O O O O Si Si O O O O O O O Si Si Si O Si O O Si O O Hf Hf Hf Hf Hf O O O Hf Hf O Hf Hf O O O O O O Hf O O O O O O Hf Hf O Hf O O O O O O Hf O O O Hf O Hf O Hf Hf O O O O O Hf O Hf O O O O O Hf Hf O Hf Hf O O O O O O O O O Ga B O Ga O O O B O O O O B B O B O O B", "tags": "11110010100100000000010111100001010100101010001010110011000111111111001122212222211122112112121211111212111212122212112122121212122112212111212211111111111111111111", "positions_angstrom": [[7.074, 4.778, 9.308], [9.267, 5.694, 15.371], [10.354, 0.701, 11.986], [0.555, 10.085, 12.947], [0.617, 8.298, 5.981], [5.634, 7.336, 8.662], [3.477, 2.905, 13.376], [6.863, 6.361, 9.111], [0.404, 8.599, 13.592], [8.092, 10.269, 8.057], [0.619, 5.64, 6.117], [4.794, 7.948, 9.84], [3.835, 1.949, 5.491], [0.667, 4.243, 6.947], [4.625, 6.351, 7.836], [8.202, 0.136, 6.463], [4.425, 3.103, 7.732], [7.179, 9.641, 5.651], [0.771, 4.534, 8.545], [8.822, 2.155, 8.692], [4.677, 1.736, 8.571], [5.736, 4.125, 9.978], [8.435, 2.931, 7.325], [4.355, 10.089, 11.2], [7.176, 3.428, 17.3], [1.998, 7.445, 11.373], [3.361, 0.828, 11.116], [1.352, 7.004, 6.577], [7.817, 1.752, 6.34], [5.42, 7.312, 5.489], [9.778, 3.491, 6.625], [10.251, 10.506, 10.491], [3.579, 0.453, 6.134], [6.444, 2.3, 11.837], [2.006, 3.444, 6.514], [4.685, 8.5, 11.334], [9.753, 10.49, 5.983], [1.272, 7.04, 8.21], [3.435, 7.75, 12.017], [5.799, 8.831, 6.056], [5.997, 8.211, 12.14], [2.869, 7.014, 6.028], [0.742, 2.012, 11.866], [7.788, 0.97, 9.106], [6.238, 1.427, 8.895], [0.658, 9.84, 6.479], [8.215, 4.56, 10.414], [2.009, 0.063, 5.924], [9.937, 6.421, 9.978], [0.725, 9.852, 8.088], [7.646, 0.374, 10.594], [6.766, 0.097, 13.243], [3.978, 0.544, 7.712], [3.627, 3.347, 6.337], [9.24, 5.565, 11.19], [1.592, 8.62, 10.328], [5.976, 8.555, 7.649], [4.214, 4.76, 5.738], [7.401, 4.099, 7.848], [2.216, 0.576, 10.018], [9.315, 8.299, 13.51], [4.232, 2.025, 10.203], [5.276, 3.148, 11.153], [0.859, 5.966, 9.337], [7.404, 0.972, 12.097], [4.542, 2.767, 14.55], [1.041, 9.976, 9.677], [10.406, 4.762, 11.875], [4.566, 9.791, 5.573], [4.319, 6.324, 6.233], [8.934, 1.261, 12.534], [1.984, 6.068, 10.506], [7.586, 4.999, 21.752], [10.173, 3.246, 22.851], [4.923, 10.248, 22.844], [0.815, 3.508, 15.93], [10.176, 10.246, 22.848], [9.026, 1.499, 23.276], [6.177, 6.747, 21.268], [3.455, 6.748, 21.463], [2.339, 4.999, 21.755], [6.559, 6.645, 19.078], [4.631, 6.261, 18.394], [0.879, 3.257, 19.155], [10.172, 6.745, 22.85], [6.217, 5.002, 23.227], [1.058, 8.501, 15.054], [10.022, 3.495, 17.432], [0.967, 8.501, 23.217], [6.266, 7.094, 16.973], [4.478, 3.002, 17.375], [2.34, 8.499, 21.747], [4.704, 5.392, 16.198], [9.025, 4.999, 23.279], [7.444, 1.607, 19.628], [0.966, 4.994, 23.225], [9.973, 4.728, 19.578], [3.371, 9.997, 16.323], [1.825, 8.542, 16.908], [3.079, 0.907, 17.884], [2.078, 1.456, 19.624], [7.588, 8.494, 21.749], [1.006, 7.079, 17.914], [3.452, 3.251, 21.467], [2.223, 9.538, 18.726], [2.032, 2.747, 17.492], [0.856, 1.54, 15.363], [0.928, 3.241, 21.269], [8.392, 3.3, 18.796], [8.707, 6.745, 21.457], [4.75, 10.901, 18.654], [6.174, 3.257, 21.268], [7.59, 1.499, 21.749], [3.452, 10.249, 21.456], [10.887, 10.41, 19.282], [6.216, 1.5, 23.216], [5.767, 3.665, 15.897], [6.552, 10.442, 19.086], [9.026, 8.492, 23.276], [2.359, 4.697, 19.478], [8.702, 3.25, 21.462], [3.776, 8.502, 23.274], [9.971, 1.709, 19.272], [4.923, 3.25, 22.853], [7.029, 8.506, 19.617], [2.337, 1.498, 21.749], [7.331, 4.915, 19.656], [3.776, 1.497, 23.275], [8.912, 8.868, 16.267], [0.925, 10.25, 21.263], [6.217, 8.499, 23.22], [8.147, 7.094, 16.221], [3.377, 4.644, 17.687], [3.776, 5.002, 23.284], [4.925, 6.749, 22.853], [10.214, 6.749, 19.322], [6.175, 10.244, 21.26], [7.402, 10.368, 17.31], [5.284, 9.116, 15.164], [8.509, 6.688, 18.177], [0.932, 6.744, 21.27], [0.741, 10.467, 17.126], [0.966, 1.494, 23.223], [8.699, 10.246, 21.467], [2.021, 5.01, 16.33], [0.399, 3.42, 12.911], [4.279, 8.987, 16.007], [4.213, 3.786, 12.159], [6.328, 8.929, 13.754], [7.416, 4.278, 14.783], [9.238, 0.699, 16.063], [8.401, 6.443, 12.267], [8.491, 10.142, 16.548], [9.773, 3.628, 14.41], [3.894, 7.743, 16.656], [2.042, 3.532, 13.835], [9.931, 8.735, 19.554], [10.605, 0.741, 16.124], [8.394, 7.325, 13.293], [3.253, 1.474, 12.565], [4.878, 6.579, 16.984], [7.353, 7.398, 14.232], [0.998, 7.437, 12.62], [8.747, 4.526, 14.821]]}, "run_times": ["melt and quench of 2 cells with the learned potential PET-MAD, 64 runs (164 atoms): 2,203 to 5,410 s each on 4 vCPUs (AMD EPYC, Intel Xeon).", "r²SCAN relaxation, 128 runs (164 atoms): 99 to 746 s each on 16 vCPUs (AMD EPYC, Intel Xeon).", "HSE06 single point, 4 runs (164 atoms): 382 to 985 s each on 16 vCPUs (AMD EPYC, Intel Xeon)."]}